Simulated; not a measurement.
{"formula": "AlSiP3", "space_group": "Pnma", "property": "point defect", "of": {"defect": "C on P's site", "site": ["P", "8d", 0.1101, 0.0588, 0.6068]}, "method": {"name": "HSE06 supercell at one k-point, with the atoms held where r²SCAN left them after a search in PBEsol, and corrected for its size", "program": "VASP 6.6.1, with our DFT code for the band gap and the permittivities, and pydefect 0.10.1 for the correction", "known_error": "Only two deep acceptors' levels were checked, which were 0.06 and 0.13 eV deeper than measured."}, "notes": ["Charges from +1 to −1 were calculated, in a supercell of 80 atoms whose images lie 11.8 Å apart. There, at one mean-value k-point, away from Γ, VASP relaxed nine defect structures with PBEsol, and then, with r²SCAN, the best at each charge that the defect held. A relaxation stops, often at its first step in the second functional, once it is predicted to gain under 4 meV more in the first or 8 meV in the second, and that gain is counted. One that runs out of steps may have up to 50 meV left. The size correction (after Kumagai and Oba) uses a static permittivity of 15 to 22 by axis. Of two sites it is on the one that is lowest at a charge of −1, by 0.14 eV in PBEsol. Its other charges were started only there, and on another site its levels may differ.", "Only the nearest neighbours are listed, so longer bonds may be left out.", "A shallow level's depth isn't the hybrid's own, since the model takes its mass and permittivity from the study in r²SCAN."], "caution": "Some of these results are doubtful; see the notes after them.", "structure": {"cell": {"a": 5.886, "b": 9.886, "c": 6.114}, "sites": [["Al", "4a", 0, 0, 0], ["Si", "4c", 0.0001, 0.25, 0.4378], ["P", "4c", 0.1136, 0.25, 0.0878], ["P", "8d", 0.1101, 0.0588, 0.6068]], "relaxed_in": "r²SCAN", "starting_structure": "a measured one from the Crystallography Open Database"}, "values": {"host_band_gap_eV": 0.87, "stable_charges": [0, -1], "transition_levels": [{"charges": "0/-1", "above_valence_band_eV": 0.02, "below_conduction_band_eV": 0.85, "kind": "shallow acceptor"}]}, "ground_state": {"method": "r²SCAN", "program": "our DFT code", "energy_above_hull_meV_per_atom": 12, "magnetic_order": "none"}, "notes_on_the_results": {"notes": ["VASP then ran HSE06 on two of the defect's structures and on the perfect cell, with the atoms held. Those are the states that were stable in r²SCAN or might become so, and the hybrid hasn't tested any other charge. The valence-band top is the perfect cell's highest level, moved by r²SCAN's step from its k-point to the true top, and the gap of 0.9 eV is HSE06's by our DFT code.", "As the Fermi level rises through the gap, the defect's charge goes from 0 to −1. (0/−1) is shallow: no deeper state of its hole was found, and a hydrogen-like model with a calculated band mass of 0.41 free-electron masses binds it by roughly 0.019 eV. No positive state was found to be stable in the gap.", "Counting from the valence-band top, the study from r²SCAN's energies, in the same gap, has (0/−1) shallow, about 0.019 eV from the valence-band top by a hydrogen-like model.", "At a charge of −1, it has 1 P at 1.85 Å, 1 Si at 1.89 Å and 2 Al at 2.11 to 2.14 Å, where P had 1 P at 2.18 Å, 1 Si at 2.25 Å and 2 Al at 2.46 to 2.56 Å.", "In HSE06 some of the charge is in a band at a charge of 0, so that state is left out.", "These further numbers aren't settled. A state at a charge of 0 isn't counted, since some of the charge is in a band. If it is counted, then by HSE06's own states, at 0 and −1, (0/−1) lies 0.04 eV above the valence-band top. The energy of so spread a hole depends on the cell. At its one k-point, the perfect crystal's highest filled level lies 0.27 eV below the valence-band top, and the hole gains up to 0.09 eV by exchange with itself.", "The remaining notes are on the crystal's structure and ground state.", "At its size, the gap in r²SCAN is typically 20 to 40% too narrow, by our tests, and can be under half the real one."]}, "run_times": {"this_property": ["Our DFT code, r²SCAN single point (20 atoms, 36 k-points): 7 s on 4 vCPUs (AMD EPYC).", "Our DFT code, HSE06 single point with band energies (20 atoms, 75 k-points, bands at 6 k-points): 4.6 min on 16 vCPUs (AMD EPYC).", "Our DFT code, r²SCAN single point with band energies (20 atoms, 75 k-points, bands at 4 k-points): 11 s on 4 vCPUs (AMD EPYC).", "Our DFT code, r²SCAN DFPT Γ-point phonons, permittivity and Born charges with their ground state (20 atoms, 48 k-points, 280-point k-mesh for the density and further k-points of its own for the field's response): 88 s on 16 vCPUs (AMD EPYC).", "pydefect, finite-size charge corrections, 9 runs: 3 to 4 s each on 4 vCPUs (AMD EPYC), summing to 28 s.", "Its runs, timed or not, include those on the perfect crystal, and the semilocal search for the defect's structures."]}}